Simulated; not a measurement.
{"formula": "NaTl2InBr4", "space_group": "P2/m", "property": "spin–orbit splittings at the band edges", "method": {"name": "r²SCAN with spin–orbit coupling", "program": "dft", "known_error": "In our tests on 11 semiconductors with no atom heavier than tellurium, r²SCAN's split-off energies were typically 5% under the measured ones (in Carrier and Wei, arXiv:cond-mat/0403409), while its gaps are usually too narrow, and its spin splittings have had only one test against measurement (Sakano et al., arXiv:1205.3005)."}, "notes": ["The bands, and so the gap, were made self-consistent with spin–orbit coupling, with no atom moved.", "The crystal has an inversion, which with time reversal keeps every level twofold, so no band's spins are split.", "Coordinates of k are in the reciprocal axes of the conventional cell.", "The remaining notes are on the crystal's structure and ground state.", "Without spin–orbit coupling, the gap in r²SCAN+rVV10 of a halide of Tl or Pb is typically about 10% too narrow.", "With spin–orbit coupling a gap in r²SCAN+rVV10 is usually too narrow, so it needn't be nearer the real one than the gap without."], "structure": {"cell": {"a": 7.893, "b": 4.485, "c": 7.942, "beta": 108.67}, "sites": [["Na", "1a", 0, 0, 0], ["Tl", "1e", 0.5, 0.5, 0], ["Tl", "1g", 0.5, 0, 0.5], ["In", "1f", 0, 0.5, 0.5], ["Br", "2m", 0.2343, 0, 0.7617], ["Br", "2n", 0.2263, 0.5, 0.2282]], "relaxed_in": "r²SCAN+rVV10", "starting_structure": "a calculated one from the Alexandria database"}, "values": {"r²SCAN_gap_without_the_coupling_eV": 1.61, "r²SCAN_gap_with_the_coupling_eV": 1.46, "valence_top_at": "Γ", "conduction_bottom_at": "zone-boundary point k = (0.5, 0.5, −0.5)", "valence_spin_splitting_meV": 0, "valence_spin_splitting_coefficient_α_eV_Å": 0, "conduction_spin_splitting_meV": 0, "conduction_spin_splitting_coefficient_α_eV_Å": 0}, "ground_state": {"method": "r²SCAN+rVV10", "program": "dft", "energy_above_hull_meV_per_atom": 53, "magnetic_order": "none"}, "notes_on_the_results": {"notes": ["Without the coupling, neither edge is a threefold level that lies clear of the other bands, so no split-off energy is given."]}, "run_times": {"this_property": ["r²SCAN single point, 2 runs (8 atoms): 8 s (32 k-points) and 16 s (144 k-points) on 4 vCPUs (Intel Xeon).", "r²SCAN single point with band energies, 3 runs (8 atoms, 32 k-points): from 10 s (bands at 20 k-points) to 12 s (bands at 94 k-points) on 4 vCPUs (Intel Xeon), summing to 32 s.", "r²SCAN+SOC single point with band energies (8 atoms, 32 k-points, with a search for the band edges over many further k-points): 10 s on 16 vCPUs (Intel Xeon).", "Together these used 6.4 vCPU-minutes."]}}